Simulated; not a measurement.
{"formula": "Ra2UO4", "space_group": "Pbam", "property": "Bader charges", "method": {"name": "r²SCAN+U (U = 1 eV on uranium), with Bader's analysis of the density", "program": "our DFT code", "known_error": "In our tests on over 100 crystals, our DFT code's and VASP's mean charges of an element differed by 0.01 e in the median, and by about 0.3 e at most, in perchlorates, where our DFT code's match a calculation with all the electrons."}, "notes": ["A Bader charge is not an oxidation state: in a salt it's usually smaller, and in an alloy it also counts how the atoms share the space.", "Our own script averages the atoms' charges, and gives any maximum of the density on a bond between two like atoms of a non-metal or metalloid to those atoms.", "The values leave out spin–orbit coupling.", "The remaining notes are on the crystal's structure and ground state.", "Nearly all the compounds of Ra from which the hull is built are copies of like elements' compounds, so a missing competing phase is likelier than usual.", "The ground state's moments on uranium are the spins alone, without the orbital moments that spin–orbit coupling brings. The real moments on uranium, and their order, may be quite different, or they may vanish.", "In our tests on UO₂, CeO₂ and CeF₃, the gap in r²SCAN+U was about 1 to 3 eV too narrow (against the measured gaps in Chen and Kaltsoyannis, J. Phys. Chem. C 126, 11426, 2022; Lukens et al., Chemical Science, 2023; and Itoh et al., Journal of Luminescence, 2009).", "With spin–orbit coupling a gap in r²SCAN+U is usually too narrow, so it needn't be nearer the real one than the gap without.", "r²SCAN+U can choose the wrong magnetic order, or give one to a crystal that really has none."], "caution": "The crystal's structure or ground state is in some doubt; see the notes after the results.", "values": {"mean_charges_e": {"Ra": 1.56, "U": 2.5, "O": -1.4}, "mean_basin_volumes_Å3": {"Ra": 27.7, "U": 18.2, "O": 16.3}}, "structure": {"cell": {"a": 6.663, "b": 11.097, "c": 3.754}, "sites": [["Ra", "4g", 0.0584, 0.3232, 0], ["U", "2b", 0, 0, 0.5], ["O", "4g", 0.2036, 0.048, 0], ["O", "4h", 0.1333, 0.8207, 0.5]], "relaxed_in": "r²SCAN+U (U = 1 eV on uranium)", "starting_structure": "a guess, made by putting other elements into another crystal's structure, with its cell estimated from like compounds, by learned potentials and a fit to DFT's volumes"}, "ground_state": {"method": "r²SCAN+U", "program": "our DFT code", "energy_above_hull_meV_per_atom": 6, "magnetic_order": "antiferromagnetic", "kind_of_order_is_decided_in_this_method": false}, "notes_on_the_results": {"notes": ["The remaining notes are on the crystal's structure and ground state.", "The magnetic order is undecided, since the lowest states are too close to rank with confidence.", "The gap depends on the order: in r²SCAN+U and on the same k-points, another state, with a net moment of 2.0 μB per formula unit, has a gap that is 0.06 eV narrower.", "The ground state's band edges weren't searched for again with spin–orbit coupling, so its gap with that may be too wide."]}, "run_times": {"this_property": ["Our DFT code, r²SCAN+U single point with Bader charges (28 atoms, 84 k-points, spin-polarised): 2.4 min on 16 vCPUs (Intel Xeon)."]}}